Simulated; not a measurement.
{"fragment": "HI", "formula": "HI", "covered_by": "O*, 18 in the cell, or 14.5 a nm²", "face": "tetragonal WSi₂(112)", "about": "Part of a network of reactions for the thermal atomic layer deposition of WSi2 on itself. The slab was cut from the crystal at rev-vdW-DF2's lattice (a = 3.226, c = 7.858 Å), and is 8.4 Å thick, with its lowest 57% of atoms held and Si outermost. In rev-vdW-DF2 it had the lowest surface energy of 19 endings of 9 low-index faces that aren't polar, each in its smallest cell, at chemical potentials midway between those of the film's equilibria with its two neighbouring solids. In rev-vdW-DF2's tests of this slab with Cl, CO and an adatom, a finer k-mesh than the energies' moved an energy of adsorption by up to 0.005 eV (0.3%), a wider cell (where the site was the same) by 0.04 eV (2.4%), and more held layers by 0.09 eV (5.5%), where the percentages are of those energies' mean size. Its outer atoms shift off their symmetric places, in patterns that lie within 0.02 eV a cell of one another. The film is taken to be this form of the crystal, though it may grow in another, or be amorphous.", "method": "Plane-wave PAW DFT in our DFT code. rev-vdW-DF2 made the structures and vibrations, from starts that learned potentials proposed, and r²SCAN+rVV10, optB88-vdW and RPBE are single points on those structures. optB88-vdW is close kin to rev-vdW-DF2, so their agreement shows little. RPBE has no dispersion, so it binds large fragments too weakly, to the slab and to each other. A star marks what is adsorbed. Energies are electronic, with no zero-point energy unless they say so. PET-MAD ran with D3 dispersion. The slab is W24Si60, with its lowest 48 atoms held, in a cell of 1.24 nm² by 27.5 Å, with a dipole correction. Its k-mesh is 2×2 shifted for structures and 3×3 for energies, which are extrapolated from a Gaussian smearing of 0.2 eV. Each energy had a search for lower electronic states. rev-vdW-DF2's also tested for a magnet, and the other methods have spin only where it found one. In a bond or a structure the slab's atoms are marked (s) and the layer's (l), and z is from the slab's highest atom under the layer alone. Atoms count as bonded within 1.22 times the sum of their covalent radii plus 0.1 Å, and hollows of different stacking aren't told apart. Wavenumbers are with the slab held still, so by the reduced mass the stretch of a bond to one of its atoms is too low, by up to about half where that atom is much the lighter. The layer is held still too, so the stretch of a heavy atom's bond to one of its light atoms can be several times too low. The layer's copies are spectators, and whatever the equation names is added to them. Every structure has that same count, which stay whole on the slab but are arranged anew, and its energy is taken against the layer alone, as its own search arranged it, which needn't be the lowest way. What is added can squeeze the spectators into the rest of a small cell, which can cost more than on a wide face at this coverage. Only a metal atom that is added, bare or in a complex, may bond to spectators, and not if one of its ligands is their like. Any other bond to one counts as another species, and so as another step. Whether such a layer would form, or last at a process's temperature, isn't tested here.", "the_layer_alone_in_rev-vdW-DF2": {"copies_by_their_bonds": {"O to 2 Si": 12, "O to 1 Si and 1 W": 3, "O to 2 Si and 1 W": 3}, "copies_under_a_slab_atom": 3, "it_rebuilds_the_face": "It moves atoms of the slab by up to about 1.5 Å."}, "known_errors": ["Against 9 binding energies of H, O and small molecules on Ru, Rh and Ir, derived from measurements, the mean absolute error was 0.33 eV (29% of the mean size) in rev-vdW-DF2, 0.49 (43%) in r²SCAN+rVV10, 0.33 (29%) in optB88-vdW and 0.29 (25%) in RPBE. In rev-vdW-DF2, all of them were too strong. RPBE's error is mostly that of NH₃ and two alkanes, which it binds too weakly or not at all. In rev-vdW-DF2, 7 differences between them of over 0.2 eV (0.61 on average) were 25% off, and 100% had the right sign. So rev-vdW-DF2 missed our pass mark (0.2 eV and 25%, with differences under 50% off and 85% right in sign). Trends between faces are barely tested. No measured case had a halogen, a precursor or a large ligand, or was on Mo or a compound.", "That check is of clean faces. Among spectators only two values were checked, water's binding among O on Ru and CO's barrier to burning among O on Rh (with 0.44 of a layer, against the measured 0.5), and the mean absolute error was 0.18 eV (20% of the mean size) in rev-vdW-DF2, 0.33 (37%) in r²SCAN+rVV10, 0.18 (21%) in optB88-vdW and 0.27 (30%) in RPBE. These are too few for a pass.", "A lower arrangement may exist. A fragment that is no step's reactant has seldom had such a start.", "Of 161 random states and tops on covered faces, a search twice as long from another seed found one lower by over 0.1 eV for 29 (18%), by 1.12 eV at most, and only a higher one for 25. It found one for 1 of the 2 that had none.", "In 14 random cases with no spin in the narrower cells, VASP's r²SCAN+rVV10 gave the saddles' heights over their two ends within 0.008 eV of this program's on average (1.0% of their mean size), and 0.04 eV at worst."], "search": "The learned potential PET-MAD relaxed 124 starts, and then 64 changes to the lowest. Some were set aside, as it bonded to a spectator (50 starts); it broke up (25 starts); one of the slab's atoms left its site (17 starts); two spectators came within bonding distance (2 starts). Another learned potential relaxed the lowest again. DFT relaxed 5 of the proposed structures.", "reaction": "HI(g) → HI*", "its_energy_eV": {"covered": {"rev-vdW-DF2": -0.38, "r²SCAN+rVV10": -0.43, "optB88-vdW": -0.45, "RPBE": 0.14, "range": "0.59 eV, 169% of their mean size (0.07 eV without RPBE)", "signs": "differ, but only by RPBE's"}}, "in_rev-vdW-DF2": {"bonded": "I to 1 Si", "bonds_to_the_slab_Å": {"I1–Si(s)": [2.99]}, "own_bonds_Å": {"I1–H2": 1.64}, "bader_charge_e": 0.16, "bader_charges_e": {"I1": 0.21, "H2": -0.05}, "work_function_eV": {"the_layer_alone": 6.02, "with_it": 5.46}, "wavenumbers_cm-1": "31 55 62 272 410 2166", "to_the_nearest_spectators_Å": ["I1–O(l) 2.88", "I1–O(l) 3.30", "I1–O(l) 3.40"], "structure_Å": "I1 0.00 0.00 2.72; H2 0.60 1.33 3.47; Si(s) 1.07 0.94 0.09; O(l) -0.72 -2.04 0.81; O(l) 0.16 2.28 0.34; O(l) 2.52 1.29 0.82"}, "notes": ["So that value says nothing of the layer's effect, and isn't given."], "notes_on_the_results": {"doubts": ["HI*, with the layer, moves an atom of the slab by about 1.69 Å, so it doesn't simply lie on the face as that was cut."]}, "run_times": ["a search for a fragment's layers with the learned potential PET-MAD (113 atoms): 4,256 s on 16 vCPUs (AMD EPYC).", "anneals by molecular dynamics, and relaxations with a learned potential, and not DFT (102 atoms): 132 s on one shared H100.", "relaxations with a learned potential, and not DFT, 2 runs (102 to 104 atoms): 1 to 3 s each on one shared H100.", "rev-vdW-DF2 relaxation of a slab in our DFT code, 8 runs (102 to 104 atoms): 80 to 458 s each on 16 vCPUs (AMD EPYC, Intel Xeon).", "rev-vdW-DF2 single point on a slab in our DFT code, with a search for lower electronic states, 4 runs (102 to 104 atoms): 23 to 765 s each on 16 vCPUs (AMD EPYC, Intel Xeon).", "a search for a fragment's poses with the learned potential PET-MAD (86 atoms): 104 s on 16 vCPUs (AMD EPYC).", "a search for a fragment's poses among spectators with the learned potential PET-MAD (104 atoms): 1,426 s on 16 vCPUs (Intel Xeon).", "r²SCAN+rVV10 single point on a slab in our DFT code, with a search for lower electronic states, 2 runs (102 to 104 atoms): 327 to 488 s each on 16 vCPUs (Intel Xeon).", "optB88-vdW single point on a slab in our DFT code, with a search for lower electronic states, 2 runs (102 to 104 atoms): 47 to 144 s each on 16 vCPUs (AMD EPYC, Intel Xeon).", "RPBE single point on a slab in our DFT code, with a search for lower electronic states, 2 runs (102 to 104 atoms): 39 to 61 s each on 16 vCPUs (AMD EPYC, Intel Xeon).", "rev-vdW-DF2 force constants of an adsorbate by finite differences in our DFT code (104 atoms): 560 s on 16 vCPUs (Intel Xeon)."]}